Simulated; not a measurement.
{"formula": "NaCuMnSe3", "space_group": "P2_1/m", "property": "band gap", "method": {"name": "HSE06, without phonons or spin–orbit coupling", "program": "dft", "known_error": "In our tests HSE06 left no gap in two magnets that are measured to have one of about 1 eV or more."}, "notes": ["The calculation keeps the crystal's symmetry, so it could miss a gap that needs orbitals or charges to order, or atoms to pair.", "The remaining notes are on the crystal's structure and ground state.", "Without a U, r²SCAN can turn an insulating sulfide or selenide with moments into a metal, as r²SCAN did GaV₄S₈ in our tests, though most such metals had no gap in HSE06 either.", "r²SCAN can give a metal moments that are too large, or that the real one lacks, and can choose the wrong order."], "structure": {"cell": {"a": 7.982, "b": 3.743, "c": 8.718, "beta": 106.27}, "sites": [["Na", "2e", 0.2061, 0.25, 0.2531], ["Cu", "2e", 0.0741, 0.25, 0.593], ["Mn", "2e", 0.6767, 0.25, 0.1523], ["Se", "2e", 0.1174, 0.25, 0.8781], ["Se", "2e", 0.5445, 0.25, 0.8523], ["Se", "2e", 0.7558, 0.25, 0.4566]], "relaxed_in": "r²SCAN", "starting_structure": "a calculated one from the Alexandria database"}, "values": {"band_gap_eV": 0.0}, "ground_state": {"method": "r²SCAN", "program": "dft", "energy_above_hull_meV_per_atom": 18, "band_gap_eV": 0.0, "magnetic_order": "ferromagnetic"}, "notes_on_the_results": {"notes": ["Neither spin has a gap at the Fermi level in HSE06."]}, "run_times": {"this_property": ["HSE06 single point with band energies, 2 runs (12 atoms, 70 k-points, bands at 12 k-points, spin-polarised): 59 to 60 s each on 16 vCPUs (AMD EPYC).", "PBEsol+U single point, 2 runs (12 atoms, 12 k-points, spin-polarised): 10 to 11 s each on 4 vCPUs (Intel Xeon).", "PBEsol+U search for the lowest filling of the orbitals (12 atoms, 12 k-points, spin-polarised, light settings): 15 s on 4 vCPUs (Intel Xeon).", "Together these used 34 vCPU-minutes."]}}